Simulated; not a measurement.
{"step": "Al(CH3)Cl2* → AlCl2* + CH3*", "face": "Al₃Ti(110)", "about": "Part of a network of reactions for the thermal atomic layer deposition of Al3Ti on itself. The slab was cut from the crystal at rev-vdW-DF2's lattice (a = 3.833, c = 8.610 Å), and is 8.1 Å thick, with its lowest 57% of atoms held and Al outermost. In rev-vdW-DF2 it had the lowest surface energy of 23 endings of 9 low-index faces that aren't polar, each in its smallest cell, at chemical potentials midway between those of the film's equilibria with its two neighbouring solids. In rev-vdW-DF2's tests of this slab with Cl, CO and an adatom, a finer k-mesh than the energies' moved an energy of adsorption by up to 0.03 eV (1.9%), a wider cell (where the site was the same) by 0.007 eV (0.5%), and more held layers by 0.07 eV (4.5%), where the percentages are of those energies' mean size.", "method": "Plane-wave PAW DFT in our DFT code. rev-vdW-DF2 made the structures and vibrations, from starts that learned potentials proposed, and r²SCAN+rVV10, optB88-vdW and RPBE are single points on those structures. optB88-vdW is close kin to rev-vdW-DF2, so their agreement shows little, and RPBE has no dispersion, so it binds large fragments too weakly. A star marks what is adsorbed. Each fragment is alone in its cell on a clean face, where a film that grows is crowded and rough. Energies are electronic, with no zero-point energy unless they say so. The slab is Al66Ti18, with its lowest 48 atoms held, in a cell of 1.40 nm² by 25 Å, with a dipole correction. Its k-mesh is 2×2 shifted for structures and 3×3 shifted for energies, which are extrapolated from a Gaussian smearing of 0.2 eV. Each energy had a search for lower electronic states. rev-vdW-DF2's also tested for a magnet, and the other methods have spin only where it found one. Wavenumbers are with the slab held still, so by the reduced mass the stretch of a bond to one of its atoms is too low, by up to about half where that atom is much the lighter. Reactants and products are each at their lowest found, and apart, from runs that aren't among those timed here. Free molecules and solids were relaxed in rev-vdW-DF2 too, in cells and meshes of their own, and each method has one cutoff for them and the slab. Atoms count as bonded within 1.22 times the sum of their covalent radii plus 0.1 Å, and hollows of different stacking aren't told apart.", "search": "The learned potential PET-MAD began 18 scans and 40 guesses with the bonds half made, and refined the lowest, which it also tried at 24 other places. Another learned potential climbed from 32 copies of the lowest tops. DFT tried 2 of the lowest paths, and a lower one may exist. Moves between sites and conformers are taken to be faster than the step. One calculator jumped between all these structures, which is the likely cause of any warning on its trajectory's energy.", "known_errors": ["Against 15 barriers of small molecules on Ru, Rh, Ir and NiAl, derived from measurements (three are those of functionals that match molecular beams, one of them RPBE), the mean absolute error was 0.41 eV (46% of the mean size) in rev-vdW-DF2, 0.50 (55%) in r²SCAN+rVV10, 0.35 (39%) in optB88-vdW and 0.16 (18%) in RPBE. On average rev-vdW-DF2 put the 7 from the gas 0.56 eV (77%) too low, the 5 splittings on the surface 0.29 eV (31%) too low and the 3 recombinations 0.28 eV (22%) too high. In rev-vdW-DF2, 29 differences between them of over 0.2 eV (0.87 on average) were 58% off, and 86% had the right sign. So rev-vdW-DF2 missed our pass mark (0.2 eV and 25%, with differences under 50% off and 85% right in sign). RPBE met it. Trends between faces are barely tested. No measured case had a halogen, a precursor or a large ligand, or was on Mo or a silicide.", "In all 26 whole reactions that were checked against tabulated enthalpies (of metal halides, carbonyls and RuO₄), all four methods put the way from the gaseous precursor to the film too far uphill, by a mean 1.6 to 1.9 eV a molecule (47% to 57% of the mean size). Their spread doesn't show this error, and how it's shared among the steps is unknown.", "A random 162 steps were searched again on PET-MAD alone, about three times as hard and from another seed. In rev-vdW-DF2 its top was over 0.1 eV lower (about 14% of a typical barrier) in 24, and that much higher in 11. Only 10 of the lower ones were converged saddles that lead to the products, and those were at most 0.5 eV lower.", "As a test of the program alone, VASP made r²SCAN+rVV10 single points on the same structures for 1099 steps of smaller fragments without spin. Its barriers differed from our DFT code's by a mean 0.004 eV (0.6% of their mean size), and by at most 0.03."], "outcome": "The top is a saddle that was converged on DFT's forces, with a negative curvature along its mode. DFT relaxations from its two sides gave the structures before and after it. Those could stop at 0.05 eV/Å, so either may be a shelf and no true minimum.", "top_above_the_reactants_eV": {"rev-vdW-DF2": 0.35, "r²SCAN+rVV10": 0.34, "optB88-vdW": 0.36, "RPBE": 0.37, "range": "0.03 eV, 8% of their mean size (0.02 eV without RPBE)"}, "top_above_the_free_molecule_eV": {"rev-vdW-DF2": -1.42, "r²SCAN+rVV10": -1.53, "optB88-vdW": -1.4, "RPBE": -0.57, "range": "0.96 eV, 78% of their mean size (0.13 eV without RPBE)", "signs": "agree"}, "reaction_energy_eV": {"rev-vdW-DF2": 0.38, "r²SCAN+rVV10": 0.44, "optB88-vdW": 0.38, "RPBE": 0.28, "range": "0.16 eV, 43% of their mean size (0.06 eV without RPBE)", "signs": "agree"}, "rates": {"about": "By transition-state theory, at kT/h over the highest in free energy of the top and the two sides, with no tunnelling, diffusion or count of equivalent paths. Where two fragments meet, a constant is per site, and is to be multiplied by both coverages. The adsorbate's atoms vibrate harmonically on a rigid slab, with imaginary modes and those under 50 cm⁻¹ raised to that, which understates the entropy of what is loosely bound.", "°C": [200, 300, 400], "forward": {"rev-vdW-DF2_zero_point_change_to_the_top_eV": -0.01, "rev-vdW-DF2_prefactor_over_the_top_at_300_°C_per_s": "1.5e+12", "log10_rate_constant_per_s": {"rev-vdW-DF2": [8.6, 9.2, 9.6], "r²SCAN+rVV10": [8.6, 9.2, 9.7], "optB88-vdW": [8.4, 9.1, 9.5], "RPBE": [8.3, 9.0, 9.5], "range": [0.3, 0.2, 0.2], "range_without_RPBE": [0.2, 0.1, 0.2]}}, "backward": {"rev-vdW-DF2_zero_point_change_to_the_top_eV": 0.01, "rev-vdW-DF2_prefactor_over_the_top_at_300_°C_per_s": "2.5e+11", "log10_rate_constant_per_s": {"rev-vdW-DF2": [11.7, 11.7, 11.6], "r²SCAN+rVV10": [12.4, 12.2, 12.1], "optB88-vdW": [11.6, 11.6, 11.5], "RPBE": [10.4, 10.6, 10.7], "range": [2.0, 1.6, 1.4], "range_without_RPBE": [0.8, 0.6, 0.6]}}, "from_the_gas": {"about": "Of an ideal gas that is trapped at every collision, and then either leaves or takes this step, on 15 sites a nm².", "collisions_per_site_and_s_at_10_Pa": [7600.0, 6900.0, 6400.0], "log10_chance_per_collision": {"rev-vdW-DF2": [0.0, 0.0, 0.0], "r²SCAN+rVV10": [0.0, 0.0, 0.0], "optB88-vdW": [0.0, 0.0, 0.0], "RPBE": [-0.1, -0.5, -0.9], "range": [0.1, 0.5, 0.9], "range_without_RPBE": [0.0, 0.0, 0.0]}}}, "in_rev-vdW-DF2": {"apart": {"Al(CH3)Cl2*": "Al to 4 Al and 1 Ti; Cl to 1 Al (×2)", "AlCl2*": "Al to 4 Al and 1 Ti; Cl to 1 Al", "CH3*": "C to 1 Al"}, "along_the_path": {"before": {"eV_against_the_top_on_the_structures_mesh": -0.02, "parting_Al1–C2_Å": 2.23, "bonded": "Al to 4 Al and 1 Ti; C to 1 Al; Cl to 1 Al"}, "top": {"eV_against_the_top_on_the_structures_mesh": 0.0, "parting_Al1–C2_Å": 2.65, "bonded": "Al to 4 Al and 1 Ti; C to 1 Al; Cl to 1 Al"}, "after": {"eV_against_the_top_on_the_structures_mesh": -0.03, "parting_Al1–C2_Å": 3.17, "bonded": "Al to 4 Al and 1 Ti; C to 1 Al; Cl to 1 Al"}}, "at_the_top": {"bonds_to_the_slab_Å": {"Al1–Ti(s)": [2.65], "Al1–Al(s)": [2.76, 2.89, 2.92, 2.96], "C2–Al(s)": [2.06], "Cl6–Al(s)": [2.45]}, "own_bonds_Å": {"C2–H3": 1.1, "C2–H4": 1.1, "C2–H5": 1.1, "Al1–Cl6": 2.31, "Al1–Cl7": 2.17}, "bader_charge_e": -1.33, "bader_charges_e": {"Al1": 1.1, "C2": -0.78, "H3": 0.01, "H4": 0.01, "H5": 0.02, "Cl6": -0.86, "Cl7": -0.82}, "work_function_eV": {"clean": 4.3, "with_it": 4.67}, "d_band_centre_of_the_bonded_atoms_when_clean_eV": 1.23, "largest_move_of_a_slab_atom_Å": 0.25, "wavenumbers_cm-1": "67i 42 67 72 113 123 148 168 182 216 339 414 445 575 632 1190 1377 1401 2904 2961 2997", "structure_Å": "Al1 0.00 0.00 1.37; C2 -1.53 -1.95 2.31; H3 -0.78 -1.55 3.00; H4 -2.50 -1.52 2.59; H5 -1.56 -3.03 2.54; Cl6 -1.35 1.53 2.45; Cl7 1.58 -0.36 2.82; Ti(s) 0.00 0.07 -1.29; Al(s) -1.41 -2.09 0.25; Al(s) 1.36 2.21 -0.06; Al(s) 1.38 -2.09 -0.07; Al(s) -1.42 2.21 0.09"}}, "notes": ["No barrier was sought between the gas and its adsorbed state.", "In rev-vdW-DF2, r²SCAN+rVV10 the top lies below the reactants or the products, so the barrier is only the rise to the higher of those."], "run_times": ["a search for a fragment's poses with the learned potential PET-MAD (91 atoms): 341 s on 16 vCPUs (Intel Xeon).", "a search for a step's saddles with the learned potential PET-MAD (91 atoms): 1,131 s on 16 vCPUs (Intel Xeon).", "rev-vdW-DF2 search for a saddle and its ends in our DFT code, with the learned potential PET-MAD choosing the steps, 2 runs (91 atoms): 238 to 405 s each on 16 vCPUs (AMD EPYC, Intel Xeon).", "rev-vdW-DF2 relaxation of a slab in our DFT code (84 atoms): 22 s on 16 vCPUs (AMD EPYC).", "rev-vdW-DF2 single point on a slab in our DFT code, with a search for lower electronic states, 3 runs (84 to 91 atoms): 16 to 1,042 s each on 16 vCPUs (AMD EPYC, Intel Xeon).", "r²SCAN+rVV10 single point on a slab in our DFT code, with a search for lower electronic states, 2 runs (84 to 91 atoms): 87 to 105 s each on 16 vCPUs (AMD EPYC).", "optB88-vdW single point on a slab in our DFT code, with a search for lower electronic states, 2 runs (84 to 91 atoms): 23 to 206 s each on 16 vCPUs (AMD EPYC, Intel Xeon).", "RPBE single point on a slab in our DFT code, with a search for lower electronic states, 2 runs (84 to 91 atoms): 21 to 43 s each on 16 vCPUs (AMD EPYC, Intel Xeon).", "searches for saddles and their ends with a learned potential, and not DFT (91 atoms): 39 s on one shared H100.", "rev-vdW-DF2 force constants of an adsorbate by finite differences in our DFT code, 2 runs (91 atoms): 254 to 549 s each on 16 vCPUs (AMD EPYC, Intel Xeon)."]}